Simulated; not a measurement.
{"formula": "MnPaPu2O8", "space_group": "P-1", "property": "band gap", "method": {"name": "HSE06, without phonons or spin–orbit coupling", "program": "dft", "known_error": "We have no test on such magnets, and in our tests on four magnetic dioxides of actinides HSE06 missed the measured gap by 0.3 eV on average."}, "notes": ["Excitations within a partly filled d shell can absorb light far below this gap.", "Spin–orbit coupling, which is left out, splits a partly filled f shell, and may change this gap markedly.", "Coordinates of k are in the reciprocal axes of the conventional cell.", "The remaining notes are on the crystal's structure and ground state.", "Few compounds of Pa have been made, so a missing competing phase is likelier than usual.", "A partly filled 5f shell has several states in r²SCAN, and a calculation can end in one that is up to 0.1 eV per atom above the lowest, with another gap and another ranking of the magnetic orders. An order of the 5f electrons can distort a crystal far more here than it really does: in our tests it strained a cubic one by 3.5%.", "r²SCAN puts the filled 5f levels of plutonium too high and the empty ones too low, so the real gap may be much wider than r²SCAN's, as it was by 1.5 to 2 eV in our tests of three dioxides.", "r²SCAN can choose the wrong magnetic order, or give one to a crystal that really has none."], "caution": "The crystal's structure or ground state is in some doubt; see the notes after the results.", "values": {"band_gap_eV": 2.72, "gap_type": "direct", "valence_top_at": "zone-boundary point k = (0.5, 0, 0)", "conduction_bottom_at": "zone-boundary point k = (0.5, 0, 0)", "least_direct_gap_eV": 2.72, "band_gap_with_spin_orbit_eV": null}, "structure": {"cell": {"a": 5.294, "b": 7.609, "c": 7.645, "alpha": 89.88, "beta": 85.95, "gamma": 84.09}, "sites": [["Mn", "2i", 0.0136, 0.4988, 0.272], ["Pa", "2i", 0.0016, 0.9975, 0.7531], ["Pu", "2i", 0.4682, 0.2647, 0.0011], ["Pu", "2i", 0.4754, 0.2603, 0.5], ["O", "2i", 0.1877, 0.2822, 0.7597], ["O", "2i", 0.1891, 0.2626, 0.27], ["O", "2i", 0.2383, 0.5291, 0.5232], ["O", "2i", 0.2395, 0.0187, 0.9989], ["O", "2i", 0.2437, 0.0134, 0.5152], ["O", "2i", 0.2514, 0.525, 0.071], ["O", "2i", 0.3016, 0.774, 0.7639], ["O", "2i", 0.3112, 0.801, 0.2581]], "relaxed_in": "r²SCAN", "starting_structure": "a calculated one from the Alexandria database"}, "ground_state": {"method": "r²SCAN", "program": "dft", "energy_above_hull_meV_per_atom": 64, "band_gap_eV": 1.02, "band_gap_with_spin_orbit_eV": 1.05, "magnetic_order": "ferromagnetic"}, "notes_on_the_results": {"notes": ["Both edges belong to the majority spin.", "HSE06 with spin–orbit coupling isn't set up here for magnets. The change that the coupling makes in r²SCAN would leave a gap of 2.75 eV, but what it does to this partly filled shell there needn't hold in HSE06.", "The remaining notes are on the crystal's structure and ground state.", "The crystal's relaxation began in space group Cmmm with 12 atoms in the primitive cell, and didn't keep that symmetry.", "The ground state's moments on plutonium are the spins alone, without the orbital moments that spin–orbit coupling brings. The real moments on plutonium, and their order, may be quite different, or they may vanish."]}, "run_times": {"this_property": ["HSE06 single point with band energies, 2 runs (24 atoms, 32 k-points, bands at 5 k-points, spin-polarised): 30 to 72 min each on 16 vCPUs (Intel Xeon).", "PBEsol+U single point, 2 runs (24 atoms, 8 k-points, spin-polarised): 38 s to 5.9 min each on 4 vCPUs (Intel Xeon).", "PBEsol+U search for the lowest filling of the orbitals (24 atoms, 8 k-points, spin-polarised, light settings): 12 min on 4 vCPUs (Intel Xeon).", "Together these used 28 vCPU-hours."]}}